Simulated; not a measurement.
{"material": "amorphous SiO₂/largely crystalline HfO₂ with an oxide layer of 50% Ra and 50% Zr", "family": "dipole layers between amorphous silica and largely crystalline hafnia", "design": {"dopant": "Zr", "codopant": "Ra", "share": 50}, "added_cations_1e14_per_cm2": {"Ra": 3.63, "Zr": 3.63}, "method": "Learned potentials made this structure. NEP89 quenched the two films, and PET-MAD relaxed them, and then, with every mass set to 25 u, melted the middle of the stack at 5000 K, held it at 3200 K for 4.5 ps, cooled it to 1400 K in 9 ps and then to 100 K, and relaxed it. r²SCAN at 500 eV (PAW, Γ point, dipole correction) then relaxed it for up to 12 steps, towards 0.12 eV/Å. Atoms tagged 0 stayed where the potentials put them, and those tagged 2 moved as one body. The undoped stacks' and crystalline oxides' values were calculated beforehand in the DFT code, with the same PAW files. A threshold shift is the vacuum step of a blank, which is the same stack with a layer of HfO₂, less this stack's.", "check_against_measurements": "This method missed its check: for six elements, differences between mean shifts were 0.32 V off, where 0.25 was allowed and predicting no change gives 0.44. That supports a large change's direction, and not its size. The other quantities are unchecked. No measured shift was compared for Ra. No measured shift was compared for Zr.", "limits": "There is no silicon channel, gate metal or fixed charge, and the layer was put at the interface by hand. The potentials have no explicit long-range electrostatics. PET-MAD's energies favour large dipoles more than r²SCAN's do, so it probably exaggerates differences between layers. The slab's free faces can set its gap. The melt's height is fixed by an assumed volume for each oxide, which the added thickness mostly repeats.", "note": "This is one small glass. Its step scatters from glass to glass by 0.6 to 1.2 V, depending on the layer, so only the mean of many is a prediction. A state's shares are as the DFT code divides it among the atoms, and another division would give other shares.", "zero_of_the_shifts": "The blank only adds HfO₂ to HfO₂, which should shift nothing, yet its vacuum step lies 0.26 ± 0.05 V from that of the stack with no layer, for an unknown cause. So the zero of these shifts is unsure by about that much, and those from the blank were mostly more negative than the measured ones.", "threshold_shift_of_all_cells_V": {"mean": -0.737, "standard_error": 0.071, "cells": 128, "mean_from_the_stack_with_no_layer": -0.472}, "r2SCAN": {"vacuum_step_hafnia_less_silica_eV": -0.493, "slab_gap_eV": 4.132, "highest_filled_state_shares": {"O": 0.94, "Si": 0.0, "Hf": 0.05, "Ra": 0.01, "Zr": 0.0}, "lowest_empty_state_shares": {"O": 0.4, "Si": 0.0, "Hf": 0.56, "Ra": 0.01, "Zr": 0.02}, "threshold_shift_V": -1.133, "largest_force_left_eV_per_angstrom": 0.058, "dopants": {"Ra": {"effective_coordination_number": 6.3, "oxygen_bond_angstrom": 2.803, "share_of_its_oxygens_on_Si": 0.12, "share_of_its_oxygens_on_Hf": 0.96}, "Zr": {"effective_coordination_number": 4.31, "oxygen_bond_angstrom": 1.995, "share_of_its_oxygens_on_Si": 0.33, "share_of_its_oxygens_on_Hf": 0.53}}, "Si_O_Si_bridges": 45, "oxygens_on_one_Si": 6, "O_O_bonds": 0}, "structure_from_the_learned_potentials": {"cell_angstrom": [10.5, 10.5, 30.0], "elements": "O Si O O O O O O O O O O O Si Si Si O O Si Si O O O O Si Si O Si Si O Si O Si O O O O Si O Si Si O O O Si O O O O O Si O O O O O O O Si O Si O Si O O Si Si Si Si O O O O Hf O O O Hf O O O Hf O O Hf O O Hf Hf O O Hf O O O O Hf O O O O Hf Hf O Hf O Hf Hf O Hf O O O Hf O O Hf O O Hf O O O Hf Hf O Hf O O O O Hf Hf O O Hf O O O O O Hf O O Ra Zr Ra O O Ra O Zr O O O O O O Zr O Ra O Zr O", "tags": "10011000111011110011001000001110011011000111110101101001111000011100110012112122211122112221111112212122222121121222112122112111221221122111222111111111111111111111", "positions_angstrom": [[6.622, 9.241, 12.484], [8.002, 7.991, 6.291], [7.133, 3.147, 7.662], [7.885, 6.584, 9.73], [0.987, 6.257, 10.717], [8.863, 3.274, 5.754], [6.727, 7.056, 5.904], [1.797, 2.548, 8.741], [10.395, 7.677, 12.804], [3.469, 7.009, 10.855], [3.439, 8.098, 13.234], [3.029, 1.208, 6.827], [8.686, 0.123, 11.335], [7.106, 10.422, 11.561], [9.637, 3.558, 11.972], [3.543, 6.59, 13.996], [7.755, 9.486, 5.629], [6.931, 1.698, 5.405], [4.626, 4.84, 11.672], [3.155, 8.378, 11.64], [6.109, 5.636, 8.037], [7.339, 0.576, 7.765], [10.361, 3.525, 10.502], [2.779, 5.827, 8.642], [5.842, 5.8, 6.45], [6.678, 1.872, 8.532], [9.803, 2.257, 8.21], [6.895, 0.259, 6.207], [5.051, 9.327, 9.703], [6.261, 6.096, 17.005], [0.375, 7.691, 11.233], [10.271, 7.116, 8.422], [10.006, 3.238, 6.891], [0.495, 10.302, 12.885], [5.333, 3.395, 11.984], [5.298, 10.439, 6.209], [5.698, 5.486, 10.644], [6.762, 2.801, 11.533], [10.113, 4.796, 7.337], [2.876, 5.554, 7.043], [8.895, 7.682, 9.08], [6.999, 2.288, 10.042], [8.013, 3.738, 11.871], [6.331, 10.27, 10.128], [10.338, 9.041, 13.728], [9.879, 2.074, 12.633], [8.03, 8.326, 7.876], [3.17, 4.564, 10.962], [1.516, 6.285, 6.458], [4.108, 9.499, 11.022], [10.13, 0.695, 11.812], [4.183, 9.732, 8.374], [6.7, 1.364, 12.418], [0.881, 2.665, 6.242], [4.234, 6.1, 6.319], [9.63, 8.328, 10.395], [3.573, 8.124, 17.992], [1.635, 8.72, 11.226], [2.502, 5.864, 10.228], [3.01, 3.944, 6.849], [10.464, 6.344, 6.998], [6.355, 4.455, 5.635], [4.367, 0.51, 7.412], [10.163, 4.616, 13.024], [0.42, 1.008, 10.423], [6.297, 6.39, 9.454], [2.219, 2.569, 7.161], [7.271, 3.165, 6.049], [0.351, 2.337, 9.476], [5.589, 7.84, 9.436], [9.401, 7.14, 5.992], [5.075, 1.674, 8.315], [2.209, 10.129, 19.936], [9.112, 10.132, 24.167], [0.196, 2.026, 20.835], [2.042, 3.658, 19.524], [5.612, 8.669, 22.774], [2.417, 5.314, 20.716], [2.112, 0.892, 22.587], [2.113, 3.417, 22.775], [7.363, 0.926, 24.543], [9.334, 6.422, 20.502], [2.063, 5.999, 13.994], [0.424, 7.613, 20.815], [7.361, 7.55, 23.064], [3.861, 6.177, 24.535], [7.802, 4.997, 19.964], [5.862, 4.088, 20.416], [2.113, 10.134, 24.168], [3.864, 8.984, 24.595], [9.11, 0.886, 22.584], [6.97, 10.297, 17.216], [7.415, 2.605, 20.883], [2.248, 6.081, 18.822], [5.259, 5.932, 19.291], [8.366, 0.588, 18.311], [1.323, 4.423, 17.733], [3.863, 0.926, 24.538], [2.113, 8.667, 22.776], [0.797, 6.149, 16.705], [5.613, 6.143, 22.582], [4.143, 6.211, 17.542], [3.862, 2.302, 23.068], [9.112, 3.412, 22.779], [5.612, 4.886, 24.164], [7.359, 3.736, 24.594], [3.861, 7.553, 23.065], [4.21, 2.42, 17.474], [7.361, 8.984, 24.59], [2.14, 1.678, 20.088], [3.862, 1.944, 20.914], [0.364, 3.733, 24.594], [4.064, 4.529, 21.136], [5.613, 10.135, 24.167], [9.114, 8.663, 22.776], [0.36, 6.174, 24.544], [6.937, 6.917, 18.872], [6.488, 8.761, 18.498], [9.116, 6.136, 22.583], [2.122, 8.211, 19.442], [2.107, 6.141, 22.585], [3.863, 3.736, 24.593], [5.194, 0.626, 17.744], [9.958, 7.72, 16.823], [0.362, 7.547, 23.069], [3.349, 7.414, 20.856], [9.257, 3.345, 20.127], [4.487, 2.097, 15.51], [0.363, 8.983, 24.595], [7.362, 6.177, 24.535], [7.565, 1.319, 15.85], [2.112, 4.885, 24.167], [7.361, 2.299, 23.069], [8.162, 8.728, 16.321], [3.357, 4.379, 17.127], [0.363, 2.298, 23.068], [5.612, 3.418, 22.773], [8.858, 9.602, 13.918], [0.855, 3.682, 15.84], [2.476, 1.611, 18.012], [5.615, 0.892, 22.586], [9.112, 4.884, 24.167], [0.36, 0.924, 24.539], [0.572, 8.738, 18.083], [3.219, 9.635, 15.93], [0.417, 5.272, 14.756], [9.487, 10.031, 20.293], [4.473, 5.599, 13.093], [9.104, 6.088, 15.456], [10.062, 1.428, 16.372], [6.692, 6.863, 14.101], [6.188, 1.816, 14.608], [10.018, 3.428, 18.289], [6.862, 3.676, 14.658], [0.025, 4.832, 20.656], [8.997, 6.905, 18.499], [5.486, 3.221, 18.745], [7.61, 7.548, 20.81], [7.204, 5.5, 15.324], [0.472, 8.739, 15.186], [5.071, 10.147, 20.306], [5.839, 10.033, 15.2], [7.126, 8.757, 14.371], [4.033, 6.854, 15.516]]}, "structure_after_r2SCAN": {"cell_angstrom": [10.5, 10.5, 30.0], "elements": "O Si O O O O O O O O O O O Si Si Si O O Si Si O O O O Si Si O Si Si O Si O Si O O O O Si O Si Si O O O Si O O O O O Si O O O O O O O Si O Si O Si O O Si Si Si Si O O O O Hf O O O Hf O O O Hf O O Hf O O Hf Hf O O Hf O O O O Hf O O O O Hf Hf O Hf O Hf Hf O Hf O O O Hf O O Hf O O Hf O O O Hf Hf O Hf O O O O Hf Hf O O Hf O O O O O Hf O O Ra Zr Ra O O Ra O Zr O O O O O O Zr O Ra O Zr O", "tags": "10011000111011110011001000001110011011000111110101101001111000011100110012112122211122112221111112212122222121121222112122112111221221122111222111111111111111111111", "positions_angstrom": [[6.612, 9.178, 12.405], [8.002, 7.991, 6.291], [7.133, 3.147, 7.662], [7.881, 6.582, 9.719], [0.964, 6.243, 10.691], [8.863, 3.274, 5.754], [6.727, 7.056, 5.904], [1.797, 2.548, 8.741], [10.362, 7.656, 12.774], [3.457, 6.988, 10.837], [3.395, 8.061, 13.215], [3.029, 1.208, 6.827], [8.661, 0.123, 11.26], [7.092, 10.393, 11.533], [9.595, 3.538, 11.939], [3.475, 6.542, 13.957], [7.755, 9.486, 5.629], [6.931, 1.698, 5.405], [4.594, 4.806, 11.643], [3.133, 8.35, 11.628], [6.109, 5.636, 8.037], [7.339, 0.576, 7.765], [10.333, 3.514, 10.472], [2.779, 5.827, 8.642], [5.842, 5.8, 6.45], [6.678, 1.872, 8.532], [9.803, 2.257, 8.21], [6.895, 0.259, 6.207], [5.039, 9.315, 9.709], [6.188, 6.062, 16.909], [0.361, 7.675, 11.221], [10.271, 7.116, 8.422], [10.006, 3.238, 6.891], [0.45, 10.263, 12.826], [5.279, 3.346, 11.905], [5.298, 10.439, 6.209], [5.678, 5.473, 10.634], [6.728, 2.768, 11.524], [10.113, 4.796, 7.337], [2.876, 5.554, 7.043], [8.895, 7.682, 9.08], [7.01, 2.282, 10.028], [7.97, 3.714, 11.855], [6.304, 10.28, 10.097], [10.277, 9.023, 13.689], [9.846, 2.056, 12.587], [8.03, 8.326, 7.876], [3.14, 4.536, 10.926], [1.516, 6.285, 6.458], [4.088, 9.477, 11.016], [10.099, 0.676, 11.775], [4.183, 9.732, 8.374], [6.668, 1.323, 12.378], [0.881, 2.665, 6.242], [4.234, 6.1, 6.319], [9.624, 8.334, 10.38], [3.496, 8.033, 17.943], [1.622, 8.696, 11.186], [2.48, 5.85, 10.224], [3.01, 3.944, 6.849], [10.464, 6.344, 6.998], [6.355, 4.455, 5.635], [4.367, 0.51, 7.412], [10.117, 4.63, 12.941], [0.414, 0.992, 10.396], [6.29, 6.385, 9.463], [2.219, 2.569, 7.161], [7.271, 3.165, 6.049], [0.348, 2.327, 9.474], [5.583, 7.834, 9.422], [9.401, 7.14, 5.992], [5.075, 1.674, 8.315], [2.114, 10.042, 19.8], [9.033, 10.02, 24.065], [0.116, 1.923, 20.745], [1.974, 3.561, 19.46], [5.533, 8.557, 22.672], [2.354, 5.224, 20.617], [2.033, 0.78, 22.485], [2.034, 3.305, 22.674], [7.284, 0.814, 24.441], [9.249, 6.292, 20.404], [1.999, 5.944, 13.916], [0.342, 7.494, 20.718], [7.282, 7.438, 22.962], [3.782, 6.065, 24.433], [7.735, 4.895, 19.834], [5.791, 3.987, 20.314], [2.034, 10.022, 24.067], [3.784, 8.873, 24.493], [9.031, 0.774, 22.482], [6.9, 10.272, 17.18], [7.326, 2.534, 20.798], [2.146, 5.987, 18.722], [5.186, 5.866, 19.204], [8.299, 0.554, 18.255], [1.257, 4.295, 17.662], [3.784, 0.814, 24.437], [2.034, 8.555, 22.674], [0.689, 6.042, 16.638], [5.534, 6.031, 22.48], [4.058, 6.137, 17.475], [3.783, 2.19, 22.966], [9.033, 3.3, 22.677], [5.533, 4.774, 24.062], [7.28, 3.624, 24.492], [3.782, 7.441, 22.964], [4.126, 2.331, 17.413], [7.282, 8.872, 24.489], [2.051, 1.572, 20.014], [3.788, 1.836, 20.796], [0.285, 3.621, 24.492], [3.992, 4.435, 21.047], [5.534, 10.023, 24.065], [9.035, 8.552, 22.674], [0.281, 6.062, 24.442], [6.861, 6.855, 18.78], [6.46, 8.711, 18.442], [9.037, 6.024, 22.481], [2.009, 8.12, 19.345], [2.028, 6.029, 22.483], [3.784, 3.624, 24.492], [5.104, 0.547, 17.704], [9.873, 7.637, 16.751], [0.283, 7.435, 22.967], [3.263, 7.33, 20.764], [9.171, 3.21, 20.002], [4.401, 1.994, 15.458], [0.284, 8.871, 24.493], [7.283, 6.065, 24.433], [7.508, 1.307, 15.818], [2.033, 4.773, 24.065], [7.282, 2.187, 22.967], [8.103, 8.685, 16.238], [3.281, 4.297, 17.052], [0.284, 2.186, 22.966], [5.533, 3.307, 22.671], [8.796, 9.583, 13.847], [0.792, 3.576, 15.748], [2.342, 1.58, 17.896], [5.536, 0.781, 22.485], [9.033, 4.772, 24.066], [0.281, 0.812, 24.437], [0.48, 8.666, 17.991], [3.191, 9.613, 15.912], [0.37, 5.182, 14.718], [9.374, 9.883, 20.208], [4.42, 5.55, 13.062], [9.02, 6.024, 15.345], [10.073, 1.238, 16.333], [6.6, 6.816, 14.028], [6.128, 1.746, 14.585], [9.966, 3.293, 18.194], [6.722, 3.638, 14.534], [-0.073, 4.706, 20.552], [8.919, 6.847, 18.413], [5.428, 3.195, 18.614], [7.531, 7.443, 20.732], [7.116, 5.438, 15.236], [0.412, 8.732, 15.141], [4.925, 9.914, 20.262], [5.806, 9.987, 15.128], [7.076, 8.693, 14.328], [3.958, 6.804, 15.468]]}, "run_times": ["melt and quench of 2 cells with the learned potential PET-MAD, 64 runs (164 atoms): 1,951 to 5,797 s each on 4 vCPUs (AMD EPYC, Intel Xeon).", "r²SCAN relaxation, 128 runs (164 atoms): 260 to 1,866 s each on 16 vCPUs (AMD EPYC, Intel Xeon).", "HSE06 single point, 4 runs (164 atoms): 632 to 1,075 s each on 16 vCPUs (AMD EPYC, Intel Xeon)."]}